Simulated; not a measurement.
{"formula": "BaCaMg", "space_group": "P4/nmm", "property": "magnetic ground state among collinear orders", "method": {"name": "r²SCAN", "program": "dft", "known_error": "On metals with no moment on V to Ni or in an f shell in our tests, it told rightly whether a magnet has a net moment or is an antiferromagnet in 4 of 7, gave moments to 7 of 18 that have no magnetic order, and made weak magnets' moments several times too large. Its competing phases and elements may have used any of our builds. Put on one zero, their energies agreed within 0.13 meV per atom in nine of ten, but about one magnetic run in fifty ended in another state."}, "notes": ["The moments are spins alone, and a site's is that within a sphere whose radius is about 0.4 of its atom's shortest bond.", "The polarisation is averaged over about 0.1 eV."], "caution": "Some of these results are doubtful; see the notes after them.", "structure": {"origin_choice": 2, "cell": {"a": 5.343, "c": 9.544}, "sites": [["Ba", "2c", 0.25, 0.25, 0.3515], ["Ca", "2a", 0.75, 0.25, 0], ["Mg", "2c", 0.25, 0.25, 0.7634]], "relaxed_in": "r²SCAN", "starting_structure": "a calculated one from the Alexandria database"}, "values": {"magnetic_order": "ferromagnetic", "kind_of_order_is_decided_in_this_method": false, "net_moment_μB_per_formula_unit": 0.63, "magnetisation_T": 0.054, "site_moments_μB": {"Ba": 0.09, "Ca": 0.08, "Mg": 0.04}, "spin_polarisation_at_fermi_level_percent": 1, "list_of_orders": [{"order": "parallel spins", "energy_meV_per_magnetic_atom": 0}, {"order": "no moments", "energy_meV_per_magnetic_atom": 4.0}]}, "ground_state": {"method": "r²SCAN", "program": "dft", "energy_above_hull_meV_per_atom": 67}, "notes_on_the_results": {"notes": ["By their coarse meshes of k-points, the list's energies can be several meV off.", "Another structure of this formula, one from Alexandria in space group I4mm, lies 26 meV per atom below the crystal.", "The magnetic order is undecided, since a rougher run with opposed spins, which are slight within the atomic spheres, ended near or below parallel spins and wasn't followed up. The values are for the lowest of the other states. DFT often gives a metal weak moments that the real one lacks, so this one's may not be real.", "No state is clearly lower than this one, of those found from six collinear starts. The list's distances and energies, per Ba or Ca or Mg atom, are from rougher runs with fewer k-points, on the structure relaxed from parallel spins. With the two compared states relaxed and with the full k-points, the best other state lies 4.1 meV per Ba or Ca or Mg atom higher. One rougher run, whose opposed spins are slight within the atomic spheres, ended 0.7 meV per Ba or Ca or Mg atom above parallel spins, and isn't counted among the other states. So parallel spins may lead by less or not at all."]}}